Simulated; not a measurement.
{"defect": "a vacancy of O", "place": "1.5 Å into the amorphous La₂O₃ from interface 2, amorphous La₂O₃ over amorphous SiO₂", "stack": "amorphous La₂O₃ on amorphous SiO₂", "series": ["the O vacancy in a stack of amorphous La₂O₃ on amorphous SiO₂, by its depth at interface 2, amorphous La₂O₃ over amorphous SiO₂"], "model": "The clean cell has 195 atoms and is 11.0 × 11.0 Å in the plane. It repeats 13 Å of amorphous La₂O₃ and 13 Å of amorphous SiO₂, with no vacuum. The periodic stack has 13 Å of amorphous La₂O₃ and 13 Å of amorphous SiO₂, with two abrupt interfaces and no hydrogen. Both glasses were melted and quenched together, with walls to keep their cations from mixing, on the learned potential NEP89, and then annealed on the learned potential PET-MAD, while a restraint kept the layers from polarising along the normal. This one was chosen from 8 that r²SCAN relaxed, by their energies, gaps, built-in fields and odd coordinations. r²SCAN aged it by keeping whichever of 280 local disturbances lowered it, and relaxed its atoms and its period at a fixed area. It is one model of many possible local structures.", "method": "Plane-wave PAW DFT in our DFT code, with waves that fade out about a cutoff of 510 eV and end at 561, the one k-point (¼, ¼, ¼) and 0.01 eV of Gaussian smearing. The meta-GGA r²SCAN and the screened hybrid HSE06 each relaxed all the atoms, at a fixed lattice. The learned potential PET-MAD, which knows no charge, relaxed 40 starts near this site and proposed 10 forms. Rough neutral single points, and then the relaxed states' orbitals, suggested which charges could be stable with the Fermi level between about -1.6 and 5.3 eV on HSE06's scale below. No charge past ±4 was tried, nor past ±2 in a cell that differs from the clean one only by an O atom or an added H. r²SCAN relaxed the likeliest forms, and some that were built by rule, with the charge +2, +1, 0 or −1. In each charge that it held, it also relaxed any new form among the lowest two that another learned potential found from those forms and 32 or more distortions. That search had two rounds, whose starts and forms are counted together, repeats included. The second had more and other distortions, and handed up to twice as many forms to r²SCAN. HSE06 relaxed the lowest of them and further starts, with the charge +2, +1, 0, −1 or −2. Each charge's lowest state was then solved again, in every functional, with a free spin and a search for lower electronic states. A charge counts only if it stays at the defect. Its periodic images are removed by this study's own solution of Komsa and Pasquarello's model, with a Gaussian charge and a fitted dipole between layers of calculated permittivity, lined up at the far atoms. As a check, HSE06 relaxed each state again in a cell of twice the area, without that search. A layer's band edges are calculated apart, in the same functional on a k-mesh, and lined up by the potential at its inner atoms. They are the bulk material's, and lack a thin layer's confinement, though a monolayer's are those of the lone sheet. A crystal's have r²SCAN's shift from spin–orbit coupling, which nothing else has, and a glass's lie in the tails of its bands. No energy has vibrations or temperature.", "known_errors": "Against 10 measured levels of dangling bonds at Si and SiC under SiO₂, HSE06 was 0.58 eV off on average (28% of the gap). That failed our check, as it did no better between like cases than predicting no change. On Si its +1/0 levels were on average 0.31 eV too low (28%), and its 0/−1 levels 0.13 eV too high (12%). On SiC those of a C adatom over a second-layer C, which may not be the measured centre, were 2.01 eV too high (62%). Against 46 measured levels of main-group defects in bulk crystals, placed in the middle of such stacks' channels, HSE06 gave a value for 43, and was 0.13 eV off on average (7% of the gap). That missed our marks, but beat predicting no change between like cases. Against 24 measured levels of transition metals placed likewise, HSE06 was 0.18 eV off on average (13% of the gap). That passed our check. Against 9 measured levels in insulators, which are less surely assigned, HSE06 gave a value for 7, and was 0.54 eV off on average (8% of the insulator's calculated gap), mostly too low. That missed our marks, but beat predicting no change between like cases. Against 36 measured valence offsets at insulators, HSE06 was 0.73 eV off on average (36% of their size), mostly too low. That missed our marks, but beat predicting no change between like cases. HSE06's isotropic hyperfine couplings were a median of 22% from 9 measured ones. That missed our marks, but beat predicting no change between like cases. A 4×4 k-mesh moved r²SCAN's formation energies of seven defects by up to 0.03 eV (about 1%) in a stack on Si that is 12 Å wide, and a Si vacancy's by 0.18 eV (about 5%) in one of 11 Å. The search for forms had one round unless the method says two, and it can miss a lower one, above all in a glass. After one round, a harder search put some charge over 0.1 eV lower in r²SCAN in 18 of 70 random defects, by 0.55 eV on average (19% of those formation energies) and up to 1.3. After two, a third round did so in 8 of 50 others, by 0.47 eV on average (23% of those formation energies) and up to 1.0. A state with fewer than two unpaired electrons had our DFT code's light search for lower electronic states, and its standard one lowered none of 180 such states. In 139 defects, VASP's r²SCAN levels on the same structures differed by 0.02 eV on average (0.8% of the first layer's HSE06 gap).", "notes": ["In HSE06 the search found a lower electronic state for charge 0, whose energy is given without a relaxation of its own.", "In r²SCAN the search found a lower electronic state for charge 0, whose energy is given without a relaxation of its own.", "In HSE06's charge −1 every held start rebonded, so that the defect left the site at which it was made, or spread into the glass. A level to a charge that stayed includes that rearrangement, which needn't be undone when the carrier returns.", "In r²SCAN charge +2 lies 0.90 eV lower, by its relaxation alone, once the defect has moved to a site nearby, which isn't counted here.", "In r²SCAN charge +1 lies 0.24 eV lower, by its relaxation alone, once the defect has moved to a site nearby, which isn't counted here.", "In charge +1 the atoms ended in different forms in HSE06 and r²SCAN, so part of their difference is one of structure.", "In HSE06's charge +1, 0 and −1 the atoms that have moved or rebonded reach nearly or right across the cell, so that form may need its own periodic images. ", "No vacancy was annealed. An ionic glass can close up around an ionised one, so charge +2 may reach lower forms, which would raise its levels. In two bulk cells of amorphous IGZO, anneals gained 0.5 to 0.9 eV, though much of that may have been the glass's own ageing.", "A level within about 1 eV of an edge of amorphous La₂O₃ may be that of a carrier which the glass traps by itself, beside the defect.", "In the cell of twice the area, the stack rearranged far from the defect in charge +2, so that gives no check."], "conventions": "Edges, levels and orbitals count from each functional's own valence edge of amorphous La₂O₃, where that layer comes nearest to the defect. A formation energy has the Fermi level there, and exchanges atoms with O₂ molecules. Atoms keep their numbers in the clean stack. The near atoms' places count from the defect's centre, with z across the layers. Each is at its periodic image nearest that, so a bond may cross the cell's edge. An IAO charge is an atom's charge in our DFT code's intrinsic atomic orbitals. A distortion includes any shift of whole layers against each other, which so small a cell can exaggerate.", "the_site_in_the_clean_stack_in_HSE06": {"atoms": [{"atom": "O193", "bonds_angstrom": ["La 2.233", "La 2.420", "La 2.565", "La 2.731"], "bond_angles_degrees": [92.6, 94.9, 100.4, 107.8, 115.9, 135.7], "iao_charge": -0.72}], "distances_between_its_neighbours_angstrom": [3.8, 3.83, 3.83, 3.95, 4.02, 4.45]}, "band_edges_eV": {"HSE06": {"amorphous La₂O₃": {"valence": 0.0, "conduction": 4.72}, "amorphous SiO₂": {"valence": -2.14, "conduction": 5.33}}, "HISS": {"amorphous La₂O₃": {"valence": 0.0, "conduction": 5.35}, "amorphous SiO₂": {"valence": -2.43, "conduction": 6.11}}, "TASK": {"amorphous La₂O₃": {"valence": 0.0, "conduction": 4.85}, "amorphous SiO₂": {"valence": -2.21, "conduction": 6.29}}, "r²SCAN": {"amorphous La₂O₃": {"valence": 0.0, "conduction": 3.73}, "amorphous SiO₂": {"valence": -2.01, "conduction": 4.35}}}, "lowest held charges as the Fermi level rises through the gap of amorphous La₂O₃": {"HSE06": ["+2", "+1", "0", "−1"], "HISS": ["+2", "+1", "0", "−1"], "TASK": ["+2", "+1", "0"], "r²SCAN": ["+2", "0"]}, "charge_transition_levels": [{"charges": "+2/+1", "eV": {"HSE06": 3.47, "HISS": 3.98, "TASK": 3.1, "r²SCAN": 2.78}, "against amorphous La₂O₃": {"in the gap": ["HSE06", "HISS", "TASK", "r²SCAN"]}, "in_HSE06": {"both_charges_can_be_the_lowest": true, "mass_weighted_distortion_angstrom_root_u": 26.4, "note": "The two charges differ in their bonds, so the distortion and any relaxation energy include that rebonding, which may have a barrier.", "from the edges of amorphous La₂O₃, eV": {"over_valence": 3.47, "under_conduction": 1.25}, "from the edges of amorphous SiO₂, eV": {"over_valence": 5.61, "under_conduction": 1.86}, "at the fixed atoms of charge +2": {"vertical_level_eV": 4.46, "relaxation_energy_eV": 0.98}, "at the fixed atoms of charge +1": {"vertical_level_eV": 1.9, "relaxation_energy_eV": 1.57}}}, {"charges": "+2/0", "eV": {"HSE06": 3.55, "HISS": 4.04, "TASK": 3.22, "r²SCAN": 2.76}, "against amorphous La₂O₃": {"in the gap": ["HSE06", "HISS", "TASK", "r²SCAN"]}}, {"charges": "+1/0", "eV": {"HSE06": 3.63, "HISS": 4.1, "TASK": 3.34, "r²SCAN": 2.75}, "against amorphous La₂O₃": {"in the gap": ["HSE06", "HISS", "TASK", "r²SCAN"]}, "in_HSE06": {"both_charges_can_be_the_lowest": true, "mass_weighted_distortion_angstrom_root_u": 5.3, "note": "The two charges differ in their bonds, so the distortion and any relaxation energy include that rebonding, which may have a barrier.", "from the edges of amorphous La₂O₃, eV": {"over_valence": 3.63, "under_conduction": 1.1}, "from the edges of amorphous SiO₂, eV": {"over_valence": 5.77, "under_conduction": 1.71}, "at the fixed atoms of charge +1": {"vertical_level_eV": 4.39, "relaxation_energy_eV": 0.77}, "at the fixed atoms of charge 0": {"vertical_level_eV": 2.82, "relaxation_energy_eV": 0.81}}}, {"charges": "0/−1", "eV": {"HSE06": 3.94, "HISS": 4.46}, "against amorphous La₂O₃": {"in the gap": ["HSE06", "HISS"]}, "in_HSE06": {"both_charges_can_be_the_lowest": true, "mass_weighted_distortion_angstrom_root_u": 8.3, "note": "The two charges differ in their bonds, so the distortion and any relaxation energy include that rebonding, which may have a barrier.", "from the edges of amorphous La₂O₃, eV": {"over_valence": 3.94, "under_conduction": 0.78}, "from the edges of amorphous SiO₂, eV": {"over_valence": 6.08, "under_conduction": 1.39}, "at the fixed atoms of charge −1": {"vertical_level_eV": 3.12}}}], "U = E(q+1) + E(q−1) − 2E(q), in eV, by q": {"+1": {"HSE06": 0.15, "HISS": 0.11, "TASK": 0.23, "r²SCAN": -0.03}}, "charge_states": [{"charge": "+2", "formation_energy_eV": {"HSE06": -0.98, "HISS": -1.66, "r²SCAN": 0.74}, "in_HSE06": {"net_spin_moment_mu_B": 0, "atoms": [{"atom": "La9", "bonds_angstrom": {"O160": 2.263, "O52": 2.341, "O51": 2.413, "O83": 2.437, "O182": 2.551, "O143": 2.873}, "iao_charge": 1.33, "iao_charge_in_the_clean_stack": 1.26}, {"atom": "La2", "bonds_angstrom": {"O41": 2.229, "O39": 2.456, "O139": 2.501, "O128": 2.521, "O81": 2.54, "O71": 2.593}, "iao_charge": 1.1, "iao_charge_in_the_clean_stack": 1.09}, {"atom": "La33", "bonds_angstrom": {"O73": 2.271, "O128": 2.306, "O81": 2.363, "O75": 2.401, "O58": 2.546, "O170": 3.068}, "iao_charge": 1.08, "iao_charge_in_the_clean_stack": 1.1}, {"atom": "La26", "bonds_angstrom": {"O128": 2.21, "O176": 2.329, "O154": 2.401, "O39": 2.481, "O52": 2.596, "O189": 2.841, "O40": 2.872}, "iao_charge": 1.17, "iao_charge_in_the_clean_stack": 1.19}, {"atom": "La10", "bonds_angstrom": {"O87": 2.277, "O56": 2.306, "O86": 2.414, "O178": 2.435, "O75": 2.568, "O195": 2.734}, "iao_charge": 1.08, "iao_charge_in_the_clean_stack": 1.1}, {"atom": "O81", "bonds_angstrom": {"La14": 2.278, "La33": 2.363, "La2": 2.54, "La23": 2.689}, "bond_angles_degrees": [85.2, 96.4, 101.7, 103.2, 104.3, 148.4], "iao_charge": -0.7, "iao_charge_in_the_clean_stack": -0.73}, {"atom": "La21", "bonds_angstrom": {"O86": 2.109, "O194": 2.392, "O75": 2.399, "O170": 2.501, "O159": 2.805, "O50": 3.105}, "iao_charge": 1.19, "iao_charge_in_the_clean_stack": 1.21}, {"atom": "O83", "bonds_angstrom": {"Si91": 1.606, "La9": 2.437, "La30": 2.726}, "bond_angles_degrees": [96.0, 96.3, 112.4], "iao_charge": -0.88, "iao_charge_in_the_clean_stack": -0.9}], "distances_across_the_defect_angstrom": {"La2–La26": 3.76, "La2–La33": 3.8, "La33–La26": 4.26, "La9–La26": 4.6, "La9–La2": 4.72, "La9–La33": 5.35}, "new_bonds_angstrom": {"La2–O81": 2.54, "La2–O128": 2.52, "La9–O143": 2.87, "La28–O41": 2.95, "La33–O170": 3.07}, "broken_bonds_angstrom": {"La10–O81": 4.14, "La21–O83": 3.36, "La22–O128": 3.91, "La33–O41": 3.82}, "largest_move_of_a_host_atom_angstrom": {"within 5 Å": 1.25, "beyond": 0.42}, "localised_orbitals": [{"eV": 4.19, "spin": "both", "filling": 0.0, "share_on_the_near_atoms": 0.63, "largest_shares": {"La9": 0.2, "La21": 0.11, "O52": 0.09, "O81": 0.07}}, {"eV": 4.83, "spin": "both", "filling": 0.0, "share_on_the_near_atoms": 0.54, "largest_shares": {"La9": 0.15, "La2": 0.1, "La21": 0.05, "O52": 0.05}}], "included_correction_for_periodic_images_eV": 0.14, "near_atoms_angstrom": {"O128": [1.72, -0.59, 0.98], "La2": [0.55, 1.56, 1.6], "O81": [-1.02, -0.37, 2.13], "O52": [0.72, -0.52, -2.37], "La9": [-1.52, 0.18, -2.42], "La26": [2.81, -0.12, -0.89], "La33": [0.43, -2.23, 1.95], "O139": [-1.81, 2.34, 1.31], "O39": [2.76, 1.88, 0.57], "O51": [-3.3, 0.15, -0.79], "O160": [-1.62, 2.36, -1.83], "La14": [-3.1, 0.5, 1.83], "O170": [1.33, -3.52, -0.68], "O49": [0.82, 2.74, -2.55], "O41": [1.49, 1.07, 3.56], "O154": [3.19, 1.74, -2.36], "O75": [-0.68, -4.16, 1.07], "La21": [-1.04, -4.02, -1.3], "O40": [2.57, -2.3, -2.75], "O83": [-2.88, -1.76, -2.96], "O86": [-2.85, -3.45, -0.38], "O50": [0.16, -2.62, -3.79], "O73": [0.29, -1.99, 4.21], "La23": [-0.47, 0.19, 4.7], "O71": [0.46, 3.95, 2.59], "O189": [3.86, -2.74, -0.57], "O194": [-0.49, 4.65, -1.19], "O143": [-0.38, 0.58, -5.02], "O176": [5.11, 0.04, -0.53], "O58": [1.9, -4.16, 2.71], "La30": [-4.69, -2.34, -1.01], "La10": [-3.08, -3.96, 1.97], "O182": [-2.88, 0.17, -4.57], "O56": [-4.75, -2.47, 1.4], "Si91": [-3.9, -0.99, -3.92], "O87": [-3.31, 4.78, 1.81], "O178": [-3.06, -3.4, 4.34], "O159": [-2.96, -5.5, -2.72], "O195": [-5.44, -4.58, 3.21]}}}, {"charge": "+1", "formation_energy_eV": {"HSE06": 2.49, "HISS": 2.32, "r²SCAN": 3.52}, "in_HSE06": {"net_spin_moment_mu_B": 1, "atoms": [{"atom": "La9", "bonds_angstrom": {"O160": 2.302, "O52": 2.377, "O51": 2.422, "O83": 2.518, "O182": 2.677, "O143": 3.039}, "iao_charge": 1.15, "iao_charge_in_the_clean_stack": 1.26}, {"atom": "La2", "bonds_angstrom": {"O41": 2.154, "O71": 2.348, "O139": 2.355, "O39": 2.394}, "bond_angles_degrees": [79.7, 80.1, 104.4, 108.2, 109.2, 167.5], "iao_charge": 1.03, "iao_charge_in_the_clean_stack": 1.09}, {"atom": "La33", "bonds_angstrom": {"O73": 2.237, "O128": 2.352, "O41": 2.453, "O75": 2.486, "O58": 2.672, "O81": 2.745}, "iao_charge": 1.03, "iao_charge_in_the_clean_stack": 1.1}, {"atom": "La26", "bonds_angstrom": {"O128": 2.259, "O176": 2.369, "O39": 2.427, "O154": 2.439, "O52": 2.598, "O189": 2.807, "O40": 2.976}, "iao_charge": 1.14, "iao_charge_in_the_clean_stack": 1.19}, {"atom": "La8", "bonds_angstrom": {"O153": 2.33, "O132": 2.333, "O66": 2.338, "O178": 2.548, "O81": 2.558, "O56": 2.867, "O195": 3.122}, "iao_charge": 1.09, "iao_charge_in_the_clean_stack": 1.1}, {"atom": "O168", "bonds_angstrom": {"La12": 2.358, "La11": 2.528, "La3": 2.562, "La19": 2.572}, "bond_angles_degrees": [92.1, 96.2, 98.4, 107.4, 120.0, 136.2], "iao_charge": -0.76, "iao_charge_in_the_clean_stack": -0.77}, {"atom": "La10", "bonds_angstrom": {"O56": 2.312, "O87": 2.369, "O86": 2.378, "O75": 2.404, "O81": 2.544, "O178": 2.579}, "iao_charge": 1.06, "iao_charge_in_the_clean_stack": 1.1}, {"atom": "O195", "bonds_angstrom": {"La22": 2.379, "La16": 2.384, "La3": 2.409, "La8": 3.122}, "bond_angles_degrees": [76.5, 83.2, 95.8, 105.0, 147.4, 158.6], "iao_charge": -0.74, "iao_charge_in_the_clean_stack": -0.72}], "distances_across_the_defect_angstrom": {"La33–La26": 4.0, "La2–La26": 4.0, "La2–La33": 4.13, "La9–La2": 4.38, "La9–La26": 4.43, "La9–La33": 5.02}, "new_bonds_angstrom": {"La8–O81": 2.56, "La9–O143": 3.04, "La13–O76": 2.78, "La13–O176": 2.91, "La14–O41": 2.59, "La19–O168": 2.57, "La34–O62": 2.59}, "broken_bonds_angstrom": {"La8–O168": 3.34, "La10–O195": 3.56, "La13–O41": 4.44, "La14–O76": 3.58, "La19–O177": 3.31, "La21–O83": 3.15}, "largest_move_of_a_host_atom_angstrom": {"within 5 Å": 1.29, "beyond": 0.55}, "hirshfeld_spins": {"La9": 0.29, "La33": 0.15, "La2": 0.11, "La14": 0.09}, "hyperfine_couplings_MHz": [{"atom": "La9", "isotope": "La-139", "isotropic": 581.4, "principal_values": [558.4, 568.5, 617.5]}, {"atom": "La2", "isotope": "La-139", "isotropic": 121.1, "principal_values": [111.5, 112.6, 139.2]}, {"atom": "La33", "isotope": "La-139", "isotropic": 87.6, "principal_values": [70.4, 71.9, 120.5]}, {"atom": "La21", "isotope": "La-139", "isotropic": 74.9, "principal_values": [69.9, 70.9, 84.0]}], "localised_orbitals": [{"eV": 2.43, "spin": "up", "filling": 1.0, "share_on_the_near_atoms": 0.86, "largest_shares": {"La9": 0.25, "La33": 0.12, "O52": 0.1, "O41": 0.08}}, {"eV": 4.0, "spin": "down", "filling": 0.0, "share_on_the_near_atoms": 0.77, "largest_shares": {"La9": 0.19, "La33": 0.1, "O52": 0.08, "La21": 0.08}}, {"eV": 4.27, "spin": "up", "filling": 0.0, "share_on_the_near_atoms": 0.69, "largest_shares": {"La9": 0.25, "La21": 0.13, "La2": 0.1, "O52": 0.06}}, {"eV": 4.68, "spin": "down", "filling": 0.0, "share_on_the_near_atoms": 0.46, "largest_shares": {"La9": 0.15, "La21": 0.09, "La2": 0.08, "O71": 0.04}}], "included_correction_for_periodic_images_eV": 0.03, "near_atoms_angstrom": {"O41": [-0.21, 0.58, 2.37], "La2": [0.41, 2.27, 1.19], "La9": [-1.42, 0.22, -2.22], "O52": [0.8, -0.58, -2.51], "La33": [0.39, -1.77, 2.02], "La26": [2.76, -0.27, -0.83], "O128": [2.51, -1.12, 1.24], "O39": [2.65, 1.74, 0.52], "O160": [-1.55, 2.42, -1.57], "La14": [-2.74, 0.54, 1.83], "O51": [-3.31, 0.15, -0.71], "O139": [-1.9, 2.69, 1.35], "O49": [0.81, 2.68, -2.49], "O81": [-2.22, -1.46, 2.81], "O170": [1.42, -3.52, -0.86], "O75": [-0.64, -3.78, 0.97], "La21": [-1.02, -3.87, -1.39], "O154": [3.17, 1.61, -2.33], "O83": [-2.82, -1.77, -2.9], "O73": [0.74, -1.37, 4.19], "O40": [2.66, -2.37, -2.93], "O86": [-2.94, -3.8, -0.49], "O189": [3.96, -2.8, -0.75], "O71": [0.44, 4.17, 2.57], "La10": [-2.86, -3.74, 1.89], "O176": [5.07, 0.03, -0.44], "O143": [-0.37, 0.55, -5.06], "O58": [1.84, -3.87, 2.81], "O182": [-2.85, 0.19, -4.49], "La22": [4.05, -3.19, 1.74], "O56": [-4.76, -2.56, 1.31], "O66": [-4.62, 0.41, 3.13], "O132": [4.33, -1.46, 3.36], "La11": [2.73, -2.25, 4.85], "La8": [-4.45, -1.74, 4.04], "O87": [-3.52, 4.98, 1.85], "O178": [-3.03, -3.81, 4.46], "La16": [5.16, 4.34, 2.71], "O153": [-4.34, -0.57, 6.05], "O195": [5.05, -4.42, 3.51], "O168": [4.57, -3.06, 6.38], "La3": [-4.77, -4.83, 5.56], "La19": [4.73, -0.78, 7.56], "La12": [3.21, -4.45, 7.72]}}, "higher_forms_without_the_electronic_search": {"HSE06": [{"eV_higher": 0.12, "net_spin_moment_mu_B": 1, "new_bonds_angstrom": {"La9–O143": 3.12}}]}}, {"charge": "0", "formation_energy_eV": {"HSE06": 6.12, "HISS": 6.42, "r²SCAN": 6.26}, "in_HSE06": {"net_spin_moment_mu_B": 0, "atoms": [{"atom": "La9", "bonds_angstrom": {"O160": 2.313, "O52": 2.398, "O51": 2.431, "O83": 2.574, "O182": 2.814}, "iao_charge": 1.0, "iao_charge_in_the_clean_stack": 1.26}, {"atom": "La2", "bonds_angstrom": {"O41": 2.141, "O139": 2.374, "O39": 2.38, "O71": 2.405}, "bond_angles_degrees": [79.0, 81.0, 107.0, 107.4, 108.6, 166.0], "iao_charge": 0.96, "iao_charge_in_the_clean_stack": 1.09}, {"atom": "La33", "bonds_angstrom": {"O73": 2.274, "O128": 2.348, "O41": 2.466, "O75": 2.48, "O58": 2.743, "O81": 2.821}, "iao_charge": 0.99, "iao_charge_in_the_clean_stack": 1.1}, {"atom": "La26", "bonds_angstrom": {"O128": 2.283, "O176": 2.398, "O39": 2.442, "O154": 2.447, "O52": 2.553, "O189": 2.857, "O40": 2.994}, "iao_charge": 1.09, "iao_charge_in_the_clean_stack": 1.19}, {"atom": "La8", "bonds_angstrom": {"O132": 2.316, "O66": 2.322, "O153": 2.338, "O81": 2.48, "O178": 2.747, "O56": 2.825, "O195": 3.012}, "iao_charge": 1.08, "iao_charge_in_the_clean_stack": 1.1}, {"atom": "O168", "bonds_angstrom": {"La12": 2.335, "La11": 2.531, "La3": 2.584, "La19": 2.585}, "bond_angles_degrees": [92.2, 96.7, 97.9, 108.0, 120.9, 135.1], "iao_charge": -0.76, "iao_charge_in_the_clean_stack": -0.77}, {"atom": "La13", "bonds_angstrom": {"O66": 2.342, "O55": 2.356, "O132": 2.453, "O39": 2.538, "O128": 2.676, "O76": 2.765, "O176": 2.873}, "iao_charge": 1.19, "iao_charge_in_the_clean_stack": 1.2}, {"atom": "O41", "bonds_angstrom": {"La2": 2.141, "La23": 2.385, "La33": 2.466, "La14": 2.635}, "bond_angles_degrees": [90.6, 96.0, 97.8, 98.0, 122.6, 138.5], "iao_charge": -0.62, "iao_charge_in_the_clean_stack": -0.7}], "distances_across_the_defect_angstrom": {"La2–La26": 3.92, "La33–La26": 3.93, "La2–La33": 4.04, "La9–La2": 4.26, "La9–La26": 4.26, "La9–La33": 4.86}, "new_bonds_angstrom": {"La8–O81": 2.48, "La13–O76": 2.76, "La13–O176": 2.87, "La14–O41": 2.63, "La19–O168": 2.58, "La34–O62": 2.74}, "broken_bonds_angstrom": {"La8–O168": 3.32, "La13–O41": 4.42, "La14–O76": 3.61, "La19–O177": 3.27}, "largest_move_of_a_host_atom_angstrom": {"within 5 Å": 1.21, "beyond": 0.54}, "hirshfeld_spins": {"La2": -0.16, "La21": 0.15, "La26": -0.09, "La33": 0.03}, "localised_orbitals": [{"eV": 3.07, "spin": "down", "filling": 1.0, "share_on_the_near_atoms": 0.92, "largest_shares": {"La9": 0.24, "La2": 0.17, "La26": 0.1, "La33": 0.1}}, {"eV": 3.14, "spin": "up", "filling": 1.0, "share_on_the_near_atoms": 0.87, "largest_shares": {"La9": 0.25, "La21": 0.14, "La33": 0.13, "O51": 0.06}}, {"eV": 4.89, "spin": "down", "filling": 0.0, "share_on_the_near_atoms": 0.56, "largest_shares": {"La9": 0.15, "La21": 0.1, "La33": 0.04, "La2": 0.04}}, {"eV": 5.44, "spin": "down", "filling": 0.0, "share_on_the_near_atoms": 0.48, "largest_shares": {"La9": 0.13, "La2": 0.06, "La14": 0.06, "La26": 0.04}}], "included_correction_for_periodic_images_eV": 0.0, "near_atoms_angstrom": {"La9": [-1.39, 0.25, -2.07], "La2": [0.41, 2.21, 1.25], "O41": [-0.19, 0.59, 2.51], "La33": [0.37, -1.76, 2.0], "O52": [0.83, -0.5, -2.58], "La26": [2.66, -0.25, -0.82], "O128": [2.52, -1.13, 1.29], "O39": [2.64, 1.77, 0.56], "La14": [-2.73, 0.51, 1.81], "O160": [-1.61, 2.5, -1.59], "O51": [-3.38, 0.22, -0.68], "O139": [-1.91, 2.68, 1.37], "O49": [0.75, 2.67, -2.53], "O170": [1.43, -3.5, -0.83], "O81": [-2.27, -1.44, 2.94], "O75": [-0.65, -3.8, 1.02], "La21": [-1.03, -3.77, -1.34], "O154": [3.13, 1.64, -2.31], "O83": [-2.81, -1.75, -2.85], "O73": [0.67, -1.44, 4.23], "O40": [2.64, -2.37, -2.93], "La13": [4.22, 0.7, 2.24], "La23": [-0.77, 0.21, 4.79], "O189": [3.96, -2.79, -0.75], "O71": [0.41, 4.2, 2.6], "O176": [5.01, 0.06, -0.45], "O58": [1.87, -3.9, 2.84], "O182": [-2.84, 0.2, -4.48], "O56": [-4.76, -2.5, 1.32], "O66": [-4.63, 0.4, 3.13], "O132": [4.31, -1.47, 3.38], "La11": [2.68, -2.27, 4.83], "O55": [4.14, 2.3, 3.97], "O76": [-5.42, 2.8, 1.06], "La8": [-4.48, -1.74, 4.02], "O178": [-2.91, -3.97, 4.42], "O153": [-4.35, -0.59, 6.05], "O195": [5.16, -4.37, 3.48], "O168": [4.55, -3.06, 6.35], "La3": [-4.74, -4.81, 5.54], "La19": [4.69, -0.76, 7.53], "La12": [3.24, -4.47, 7.67]}}, "higher_forms_without_the_electronic_search": {"HSE06": [{"eV_higher": 0.2, "net_spin_moment_mu_B": 0, "new_bonds_angstrom": {"La8–O81": 3.09}}], "r²SCAN": [{"eV_higher": 0.12, "net_spin_moment_mu_B": 0, "new_bonds_angstrom": {"La8–O81": 2.47, "La13–O76": 2.72, "La13–O176": 2.88, "La14–O41": 2.63, "La35–O178": 2.83}, "broken_bonds_angstrom": {"La8–O168": 3.18, "La8–O178": 3.19, "La13–O41": 4.43, "La14–O76": 3.61, "La20–O73": 3.55}}]}}, {"charge": "−1", "formation_energy_eV": {"HSE06": 10.06, "HISS": 10.87}, "in_HSE06": {"net_spin_moment_mu_B": 1, "atoms": [{"atom": "La9", "bonds_angstrom": {"O160": 2.313, "O52": 2.402, "O51": 2.432, "O83": 2.663, "O182": 2.812}, "iao_charge": 0.99, "iao_charge_in_the_clean_stack": 1.26}, {"atom": "La2", "bonds_angstrom": {"O41": 2.176, "O39": 2.383, "O139": 2.407, "O71": 2.411}, "bond_angles_degrees": [77.1, 78.2, 111.7, 113.6, 121.6, 153.9], "iao_charge": 0.8, "iao_charge_in_the_clean_stack": 1.09}, {"atom": "La33", "bonds_angstrom": {"O73": 2.275, "O128": 2.366, "O41": 2.384, "O75": 2.452, "O58": 2.699, "O81": 2.876}, "iao_charge": 0.99, "iao_charge_in_the_clean_stack": 1.1}, {"atom": "La26", "bonds_angstrom": {"O128": 2.267, "O176": 2.404, "O39": 2.422, "O154": 2.459, "O52": 2.558, "O189": 2.884, "O40": 3.078}, "iao_charge": 1.07, "iao_charge_in_the_clean_stack": 1.19}, {"atom": "La13", "bonds_angstrom": {"O55": 2.333, "O66": 2.355, "O132": 2.452, "O39": 2.51, "O76": 2.718, "O128": 2.77, "O176": 2.99}, "iao_charge": 1.14, "iao_charge_in_the_clean_stack": 1.2}, {"atom": "O41", "bonds_angstrom": {"La2": 2.176, "La23": 2.382, "La33": 2.384, "La14": 2.429}, "bond_angles_degrees": [98.5, 100.9, 104.8, 105.0, 118.4, 125.4], "iao_charge": -0.6, "iao_charge_in_the_clean_stack": -0.7}, {"atom": "La14", "bonds_angstrom": {"O81": 2.318, "O66": 2.321, "O139": 2.381, "O41": 2.429, "O51": 2.589, "O79": 2.703}, "iao_charge": 1.03, "iao_charge_in_the_clean_stack": 1.11}, {"atom": "O76", "bonds_angstrom": {"La16": 2.297, "La6": 2.318, "La32": 2.528, "La13": 2.718}, "bond_angles_degrees": [94.3, 96.6, 101.9, 104.2, 105.0, 149.3], "iao_charge": -0.69, "iao_charge_in_the_clean_stack": -0.69}], "distances_across_the_defect_angstrom": {"La2–La26": 3.91, "La33–La26": 3.97, "La2–La33": 4.05, "La9–La26": 4.19, "La9–La2": 4.39, "La9–La33": 4.82}, "new_bonds_angstrom": {"La8–O81": 2.41, "La13–O76": 2.72, "La13–O176": 2.99, "La14–O41": 2.43, "La19–O168": 2.63, "La34–O62": 2.76, "La35–O178": 2.9}, "broken_bonds_angstrom": {"La13–O41": 4.6, "La14–O76": 3.64, "La19–O177": 3.19, "La23–O81": 3.28}, "largest_move_of_a_host_atom_angstrom": {"within 5 Å": 1.48, "beyond": 0.84}, "hirshfeld_spins": {"La21": 0.18, "La23": 0.16, "La28": 0.16, "La26": -0.11}, "hyperfine_couplings_MHz": [{"atom": "La21", "isotope": "La-139", "isotropic": 263.0, "principal_values": [249.3, 253.0, 286.7]}, {"atom": "La23", "isotope": "La-139", "isotropic": 183.8, "principal_values": [176.2, 180.8, 194.4]}, {"atom": "La26", "isotope": "La-139", "isotropic": -132.1, "principal_values": [-153.6, -123.3, -119.5]}, {"atom": "La28", "isotope": "La-139", "isotropic": 119.2, "principal_values": [101.0, 104.8, 151.7]}], "localised_orbitals": [{"eV": 3.1, "spin": "up", "filling": 1.0, "share_on_the_near_atoms": 0.63, "largest_shares": {"La9": 0.2, "La21": 0.11, "La33": 0.09, "La2": 0.07}}, {"eV": 3.15, "spin": "down", "filling": 1.0, "share_on_the_near_atoms": 0.91, "largest_shares": {"La9": 0.26, "La2": 0.18, "La26": 0.12, "O41": 0.08}}, {"eV": 3.33, "spin": "up", "filling": 1.0, "share_on_the_near_atoms": 0.39, "largest_shares": {"La2": 0.13, "La28": 0.1, "La23": 0.1, "La9": 0.07}}, {"eV": 4.94, "spin": "down", "filling": 0.0, "share_on_the_near_atoms": 0.54, "largest_shares": {"La9": 0.19, "La21": 0.11, "La33": 0.06, "La2": 0.04}}, {"eV": 4.97, "spin": "up", "filling": 0.0, "share_on_the_near_atoms": 0.55, "largest_shares": {"La9": 0.16, "La2": 0.1, "La26": 0.07, "La21": 0.05}}, {"eV": 5.64, "spin": "down", "filling": 0.0, "share_on_the_near_atoms": 0.55, "largest_shares": {"La9": 0.21, "La26": 0.06, "La14": 0.05, "La2": 0.04}}], "included_correction_for_periodic_images_eV": -0.04, "near_atoms_angstrom": {"La9": [-1.37, 0.3, -1.99], "O41": [-0.4, 0.38, 2.45], "La2": [0.48, 2.15, 1.54], "La26": [2.6, -0.21, -0.75], "O52": [0.82, -0.48, -2.57], "La33": [0.26, -1.87, 2.0], "O128": [2.4, -1.13, 1.31], "O39": [2.65, 1.79, 0.62], "La14": [-2.75, 0.46, 1.86], "O51": [-3.4, 0.31, -0.65], "O139": [-1.88, 2.63, 1.39], "O160": [-1.73, 2.56, -1.7], "O49": [0.64, 2.65, -2.63], "O170": [1.32, -3.45, -0.84], "O75": [-0.75, -3.86, 0.99], "O81": [-2.46, -1.6, 2.88], "O154": [3.05, 1.69, -2.25], "La21": [-1.16, -3.74, -1.36], "O83": [-2.82, -1.78, -2.81], "O73": [0.49, -1.59, 4.25], "O40": [2.61, -2.37, -2.94], "O189": [3.87, -2.8, -0.72], "La13": [4.19, 0.74, 2.3], "La23": [-0.63, 0.32, 4.82], "La32": [-3.4, 3.59, -0.1], "O176": [4.98, 0.02, -0.49], "O71": [0.3, 4.32, 2.57], "O79": [-2.31, 1.8, 4.16], "O58": [1.83, -3.92, 2.81], "O182": [-2.76, 0.18, -4.43], "La6": [4.09, 3.34, -0.62], "O132": [4.24, -1.46, 3.38], "O66": [-4.66, 0.36, 3.17], "O76": [-5.46, 2.77, 1.1], "O55": [4.3, 2.32, 4.02], "La16": [5.17, 4.34, 2.73]}}}], "to_add_to_HSE06's_formation_energies_eV": {"with O from amorphous La₂O₃ that is in equilibrium with the element La": -5.65}, "charges_tried_and_not_held": {"HSE06": {"−2": "an electron lay in the stack's own empty states, wholly or in part"}, "TASK": {"−1": "an electron lay in the stack's own empty states, wholly or in part"}, "r²SCAN": {"−1": "an electron lay in the stack's own empty states, wholly or in part"}}, "agreement_of_the_functionals": {"formation_energies_of_one_sign": "3 of 4"}, "run_times": ["r²SCAN relaxation in our DFT code, 21 runs (194 to 195 atoms): 86 to 600 s each on 16 vCPUs (AMD EPYC, Intel Xeon, Intel Xeon 6975P-C).", "search of the defect's forms with the learned potential PET-MAD, 2 runs (194 atoms): 104 to 259 s each on 16 vCPUs (AMD EPYC, Intel Xeon).", "r²SCAN single point with a search for lower states in our DFT code, 4 runs (194 to 195 atoms): 114 to 700 s each on 16 vCPUs (AMD EPYC, Intel Xeon).", "r²SCAN rough single points on the proposed forms in our DFT code, 4 runs (194 atoms): 29 to 142 s each on 16 vCPUs (AMD EPYC, Intel Xeon).", "relaxations with a learned potential, and not DFT, 6 runs (194 atoms): 6 to 16 s each on one shared H100.", "HSE06 relaxation in our DFT code, 9 runs (194 to 195 atoms): 154 to 2,254 s each on 16 vCPUs (AMD EPYC, AMD EPYC 9755, Intel Xeon).", "HSE06 single point with a search for lower states in our DFT code (195 atoms): 28 s on one H200.", "HSE06 single point with a search for lower states in our DFT code, 9 runs (194 atoms): 487 to 1,394 s each on 32 vCPUs (AMD EPYC, Intel Xeon).", "HISS single point with a search for lower states in our DFT code, 4 runs (194 atoms): 530 to 892 s each on 32 vCPUs (AMD EPYC, Intel Xeon).", "HISS single point with a search for lower states in our DFT code (195 atoms): 43 s on one H200.", "TASK single point with a search for lower states in our DFT code, 5 runs (194 to 195 atoms): 116 to 516 s each on 16 vCPUs (AMD EPYC, Intel Xeon).", "HSE06 relaxation in our DFT code, 5 runs (389 to 390 atoms): 36 to 133 s each on one H100."]}